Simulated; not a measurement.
{"formula": "PdPt2Ag", "space_group": "R-3m", "property": "magnetic ordering temperature, exchange couplings and magnons", "method": {"name": "r²SCAN linear response, with a classical Monte Carlo", "program": "The DFT code and UppASD 6.0.2"}, "notes": ["The spins are turned slightly, with all the electrons free to relax, and the energy is mapped on E = −Σ J e·e over pairs of unit vectors, so a positive J favours parallel spins.", "The Curie–Weiss temperature is much rougher than an ordering temperature, and can have the wrong sign where couplings compete.", "A coupling's neighbours are the number of such pairs that an atom of its first site has, on average.", "The values leave out spin–orbit coupling.", "The remaining notes are on the crystal's structure and ground state.", "r²SCAN can give a metal moments that are too large, or that the real one lacks, and can choose the wrong order."], "caution": "Some of these results are doubtful; see the notes after them.", "structure": {"cell": {"a": 2.767, "c": 28.184}, "sites": [["Pd", "3a", 0, 0, 0], ["Pt", "6c", 0, 0, 0.2515], ["Ag", "3b", 0, 0, 0.5]], "relaxed_in": "r²SCAN", "starting_structure": "a calculated one from the Alexandria database"}, "values": {"curie_temperature_K": 231, "mean_field_temperature_K": 351, "curie_weiss_temperature_K": 351, "model_keeps_the_order": true, "magnon_bandwidth_meV": 433, "mean_spins_with_what_they_induce_μB": {"Pd": 0.65}, "chief_couplings": [{"pair": "Pd–Pd", "distance_Å": 2.77, "neighbours": 6, "J_meV": 11.6}, {"pair": "Pd–Pd", "distance_Å": 4.79, "neighbours": 6, "J_meV": -1.0}, {"pair": "Pd–Pd", "distance_Å": 5.53, "neighbours": 6, "J_meV": 5.3}, {"pair": "Pd–Pd", "distance_Å": 7.32, "neighbours": 12, "J_meV": -0.33}, {"pair": "Pd–Pd", "distance_Å": 10.3, "neighbours": 12, "J_meV": 0.19}]}, "ground_state": {"method": "r²SCAN", "program": "dft", "energy_above_hull_meV_per_atom": 15, "magnetic_order": "ferromagnetic", "kind_of_order_is_decided_in_this_method": false}, "notes_on_the_results": {"notes": ["In this calculation it is a metal. The moment on Pt (0.13 μB) counts as induced, and not as a spin. Induced moments are by Hirshfeld's partitioning.", "All of one atom's couplings add up to: Pd +90.7 meV. The model fades them out between 12 and 24 Å, and each sum is of the faded ones, though the chief couplings are given whole.", "In the model this order is stable against every small turn, so no spiral, canting or other order lies lower.", "Moments this small change their size as they turn, which the model leaves out, so the temperatures may be wrong by a factor of two or more.", "The magnons are from linear spin-wave theory without anisotropy, and the stiffness D of ħω = Dq² is 406 meV Å², the geometric mean of three principal values that run from 270 to 500. That is an exchange stiffness A of 1.7 pJ/m. But the long waves depend too much on distant couplings for that to be given as a value. The higher magnons would be broadened by the electrons' spin flips. The model holds these small moments at a fixed size, so its magnons may be far off.", "The response is on a k-mesh of 1,568 points, with a smearing of 0.1 eV.", "A metal's distant couplings converge slowly. In our test on 142 metals of up to 16 atoms, by the force theorem, a k-mesh 1.5 times as fine, with the couplings faded out by 36 Å, changed the mean-field temperature by a median 1%. It changed those stiffnesses and magnon speeds that we would give as values by a median 3%, and one in ten by over 14%, and it reversed the order's stability against small turns in 9 of the metals.", "The remaining notes are on the crystal's structure and ground state.", "The magnetic order is undecided, since the lowest states are too close to rank with confidence."]}, "run_times": {"this_property": ["r²SCAN single point (4 atoms, 256 k-points, spin-polarised, light settings): 4 s on 4 vCPUs (AMD EPYC).", "r²SCAN single point with exchange couplings (4 atoms, 1,568 k-points, spin-polarised): 7.1 min on 4 vCPUs (Intel Xeon).", "UppASD, classical Heisenberg Monte Carlo temperature scan with the model's ground state and spin waves (1 spin and 462 couplings per cell, supercells of some thousands of spins): 6.2 min on 2 vCPUs (Intel Xeon).", "Together these used 41 vCPU-minutes."]}}